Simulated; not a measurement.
{"formula": "Sr4Fe3IrO12", "space_group": "P4/m", "property": "orbital make-up of the electronic states", "method": {"name": "r²SCAN+U (U = 2.5 eV on Fe), with Löwdin's projections of the states", "program": "our DFT code", "known_error": "In our tests on eleven compounds of Cr to Ni, VASP's U, which acts on other orbitals than our DFT code's, gave the d states 1 to 9 points more of the valence edge, in one made the lowest empty state another band's, and moved the d states' centre up by up to 0.4 eV and the anion's p down by up to 0.6 in the five where those were compared, while another choice of orbitals often changes a share by 10 to 60% of itself."}, "notes": ["Our DFT code projects the states on free atoms' orbitals, made orthogonal by Löwdin's method, and our own script averages over energy, so counts and shares are approximate.", "A shell's centre is the mean energy of the middle 80% of its filled states, over all its element's atoms, and its marks are the means around their 10% and 90% points. Its count includes its share of the bonds, so a formally empty shell has one too.", "What a shell has below the lowest energy that is counted, as in the 2s bands of N, O and F, is left out, so its count can be short.", "Energies are from the valence-band top, and states are counted down to −12 eV. A shell may have gaps between its marks, so its centre is a mean and needn't be a level. Weight in a distant band can pull a mark far out, and the centre too.", "The U lowers the filled states of the shell that it acts on and raises the empty ones, so these figures depend on its size.", "The shares of the highest filled and the lowest empty state are means over any states that are degenerate with them. Those within 0.3 eV can differ, since a flatter band nearby can outweigh that state.", "The rest of the states lies in shells that aren't named, such as most elements' outer s, or in no orbital, as between the atoms. Most metals' empty p shells aren't projected on, so their neighbours' counts and shares take in part of that weight.", "The empty d shell of Sr is projected on for the shares, and not for the counts.", "The d shell of Sr is wide enough to take in part of the neighbours' states, so its weight in the filled states can be too high.", "These states are calculated without spin–orbit coupling, which would split Ir 5d.", "The remaining notes are on the crystal's structure and ground state.", "The magnetic orders were compared without spin–orbit coupling, which is strong on Ir, and can change which is lowest.", "r²SCAN+U can choose the wrong magnetic order, or give one to a crystal that really has none."], "caution": "The crystal's structure or ground state is in some doubt; see the notes after the results.", "structure": {"cell": {"a": 5.465, "c": 8.012}, "sites": [["Sr", "4i", 0, 0.5, 0.2353], ["Fe", "1a", 0, 0, 0], ["Fe", "1b", 0, 0, 0.5], ["Fe", "1c", 0.5, 0.5, 0], ["Ir", "1d", 0.5, 0.5, 0.5], ["O", "2g", 0, 0, 0.2491], ["O", "2h", 0.5, 0.5, 0.2609], ["O", "4j", 0.2504, 0.2654, 0], ["O", "4k", 0.2029, 0.69, 0.5]], "relaxed_in": "r²SCAN+U (U = 2.5 eV on Fe)", "starting_structure": "a guess, made by putting other elements into another crystal's structure, and relaxing or resizing it with learned potentials"}, "values": {"filled_shells": {"Fe 3d": {"electrons_per_atom": 5.6, "centre_eV": -5.93, "lower_mark_eV": -7.4, "upper_mark_eV": -2.1}, "Ir 5d": {"electrons_per_atom": 6.0, "centre_eV": -5.35, "lower_mark_eV": -7.3, "upper_mark_eV": -0.6}, "O 2p": {"electrons_per_atom": 5.1, "centre_eV": -2.78, "lower_mark_eV": -6.1, "upper_mark_eV": -0.9}}, "shares_within_0.3_eV_of_the_valence_band_top_percent": {"O 2p": 70, "Ir 5d": 16, "Fe 3d": 10, "Sr 4d": 1, "the rest": 3}, "shares_within_0.3_eV_of_the_conduction_band_bottom_percent": {"O 2p": 46, "Ir 5d": 35, "Fe 3d": 11, "Sr 4d": 3, "the rest": 5}, "shares_of_the_highest_filled_state_percent": {"O 2p": 77, "Fe 3d": 15, "Ir 5d": 4, "the rest": 3}, "shares_of_the_lowest_empty_state_percent": {"O 2p": 47, "Fe 3d": 41, "the rest": 12}, "other_spins_edge_below_the_valence_band_top_eV": 0.22, "other_spins_edge_above_the_conduction_band_bottom_eV": 0.14, "top_and_bottom_have_opposite_spins": false}, "ground_state": {"method": "r²SCAN+U", "program": "our DFT code", "energy_above_hull_meV_per_atom": 0, "magnetic_order": "ferrimagnetic"}, "notes_on_the_results": {"notes": ["The remaining notes are on the crystal's structure and ground state.", "The electrons with a U may settle in several states, and this is the lowest that a search found in this cell.", "The crystal has moments on Ir, which has no U, and in our tests on such compounds the gap in r²SCAN+U was typically a third of HSE06's."]}, "run_times": {"this_property": ["Our DFT code, r²SCAN+U single point with density of states, 2 runs (20 atoms, 144 k-points, 700-point k-mesh for the density of states, spin-polarised): 49 to 70 s each on 16 vCPUs (AMD EPYC).", "Of these, the runs added for the analysis of the shells (methods run: r²SCAN+U) used 13 vCPU-minutes.", "Of these, the runs added for the analysis of the band edges (methods run: r²SCAN+U) used 19 vCPU-minutes.", "A calculation may also rest on runs that weren't added for it."]}}